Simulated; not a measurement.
{"formula": "Na2CaP2O7", "space_group": "P-1", "property": "electronic permittivity and Born charges", "method": {"name": "HSE06 perturbation theory, with the ions held, on the structure from r²SCAN", "program": "dft", "known_error": "In our tests of HSE06 on 19 crystals without moments, the electronic permittivity was typically 2% from the measured one, and at worst 35% too low."}, "notes": ["The indices and the reflectance, at normal incidence, hold well below the gap and above the vibrations, and the polarisability is by Clausius and Mossotti's relation. A single permittivity is a mean over directions, and the single index and the reflectance follow from the mean electronic permittivity. The principal indices are listed lowest first, and the birefringence is their spread.", "Tensors have x along a and y in the plane of a and b, and a Born tensor is that of the atom at its site's listed position, with a row for each direction of the field. An element's sites are numbered in the structure's order.", "The structure's stability wasn't tested in HSE06.", "The remaining notes are on the crystal's structure and ground state.", "The gap in r²SCAN is typically 20 to 30% too narrow, by our tests."], "values": {"electronic_permittivity": 2.34, "refractive_index": 1.53, "principal_refractive_indices": [1.52, 1.525, 1.541], "birefringence": 0.021, "reflectance_below_the_gap": 0.044, "electronic_polarisability_Å3_per_formula_unit": 11.6, "electronic_permittivity_tensor": [[2.32, 0.01, 0], [0.01, 2.36, 0.02], [0, 0.02, 2.32]], "born_charges_e": [{"site": "Na1", "mean": 1.12, "tensor": [[1.14, -0.02, 0], [0, 1.09, 0.01], [0, -0.02, 1.14]]}, {"site": "Na2", "mean": 1.09, "tensor": [[1.13, -0.01, 0], [0, 1.05, -0.08], [-0.03, 0, 1.08]]}, {"site": "Ca", "mean": 2.47, "tensor": [[2.49, 0.15, -0.13], [-0.06, 2.4, 0.03], [0.09, -0.06, 2.52]]}, {"site": "P1", "mean": 3.31, "tensor": [[3.21, 0.04, 0.05], [0.13, 3.52, -0.05], [-0.01, 0.6, 3.21]]}, {"site": "P2", "mean": 3.26, "tensor": [[3.15, -0.09, 0.17], [0.16, 3.57, 0.41], [-0.06, -0.16, 3.06]]}, {"site": "O1", "mean": -1.59, "tensor": [[-2.12, -0.32, 0.32], [-0.41, -1.4, 0.1], [0.26, -0.02, -1.26]]}, {"site": "O2", "mean": -1.59, "tensor": [[-1.63, 0.52, -0.15], [0.56, -1.93, 0.3], [-0.12, 0.32, -1.19]]}, {"site": "O3", "mean": -1.58, "tensor": [[-1.29, -0.18, 0.28], [-0.18, -1.36, 0.1], [0.32, 0.23, -2.07]]}, {"site": "O4", "mean": -1.72, "tensor": [[-0.92, -0.18, -0.08], [-0.2, -2.78, -0.65], [-0.05, -0.65, -1.47]]}, {"site": "O5", "mean": -1.62, "tensor": [[-1.2, 0.01, 0.06], [0.02, -1.24, -0.35], [0.08, -0.39, -2.43]]}, {"site": "O6", "mean": -1.56, "tensor": [[-2.13, -0.31, -0.11], [-0.43, -1.45, -0.03], [-0.1, 0.07, -1.11]]}, {"site": "O7", "mean": -1.59, "tensor": [[-1.82, 0.37, -0.42], [0.41, -1.46, 0.21], [-0.38, 0.07, -1.47]]}]}, "structure": {"cell": {"a": 5.393, "b": 7.084, "c": 8.847, "alpha": 68.86, "beta": 89.38, "gamma": 89.13}, "sites": [["Na", "2i", 0.2366, 0.3695, 0.0524], ["Na", "2i", 0.27, 0.2948, 0.4844], ["Ca", "2i", 0.2339, 0.7499, 0.2172], ["P", "2i", 0.2474, 0.6179, 0.6727], ["P", "2i", 0.2914, 0.9286, 0.8102], ["O", "2i", 0.0113, 0.4473, 0.2618], ["O", "2i", 0.1592, 0.1323, 0.7488], ["O", "2i", 0.1656, 0.7695, 0.9535], ["O", "2i", 0.2722, 0.8531, 0.6563], ["O", "2i", 0.2825, 0.6294, 0.4989], ["O", "2i", 0.4329, 0.0546, 0.1639], ["O", "2i", 0.4554, 0.5021, 0.7845]], "relaxed_in": "r²SCAN", "starting_structure": "a measured one from the Crystallography Open Database"}, "ground_state": {"method": "r²SCAN", "program": "dft", "energy_above_hull_meV_per_atom": 1, "magnetic_order": "none"}, "run_times": {"this_property": ["HSE06 single point (24 atoms, 8 k-points): 16 s on 16 vCPUs (Intel Xeon).", "HSE06 DFPT permittivity and Born charges with their ground state (24 atoms, 8 k-points, further k-points of its own for the field's response): 2.8 min on 16 vCPUs (Intel Xeon).", "Together these used 49 vCPU-minutes."]}}